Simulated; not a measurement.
{"material": "amorphous Y₀.₈Sc₀.₂O₁.₀₉N₀.₂₇ on GaN", "family": "amorphous insulators on GaN and silicon carbide", "design": {"channel": "GaN", "host": "Y", "guest": "Sc", "share": 0.2, "nitrogen": 0.2}, "what": "one cell of amorphous Y₀.₈Sc₀.₂O₁.₀₉N₀.₂₇", "formula": "Sc9Y35N12O48", "method": "Quenched from the melt with the learned potential PET-MAD, which also gave the vibrations, and relaxed with its cell in r²SCAN (our DFT code). The gap with vibrations is from one snapshot, so its difference from the gap at rest is noisy. A gap is at Γ. It passes over one filled level for every 20 anions, and up to as many empty ones that are spread over fewer than ten atoms. The optical permittivity is from r²SCAN in VASP.", "check_against_measurements": {"summary": "Barriers for holes were compared with 18 photoemission values from three groups, mostly of simple oxides on GaN. A change of insulator within one group's values was 0.63 eV off, against 1.03 eV for predicting no change, but among the metal oxides alone it was hardly better than predicting no change. Barriers for electrons failed the same check (1.6 eV off, no better than no change), and oxynitrides, the interface's own dipole and the other properties are unchecked.", "properties": {"barrier for holes": {"bar": "missed, with an error in a change of 0.63 eV, where 0.5 was allowed and predicting no change gives 1.03", "least_change_taken_as_resolved": "0.65 eV"}}, "failed": {"barrier for electrons": "an error in a change of 1.63 eV, against a bar of 0.50 and 1.60 for predicting no change"}}, "known_limit": "Against 12 measured cases on GaN and SiC, ten of this method's conduction edges were within about 0.8 eV, as often high as low. MgO's was about 3 eV too low, and that of an oxide of Al and Ti 1.5 eV too high. So a change in the barrier for electrons between insulators was no better than predicting none.", "caveats": ["By our own rule, a cell is partly crystallised if its cations' strongest Bragg peak is over half a perfect crystal's. Glassy ones have 0.15 to 0.4 of it, and some lie between.", "The hybrid's gaps of these glasses can miss those of real films by about 2 eV either way. Silica's is 9.9 eV against a measured 8.9 (Afanas'ev and Stesmans, 2000), and MgO's barriers on GaN are 2.3 eV for holes and 0.1 for electrons, against a measured 1.2 and 2.8 (Supardan and colleagues, 2019)."], "quench_ps": 13.8, "partly_crystallised": false, "density_g_cm3": 4.6, "optical_permittivity_zz": 4.305, "gap_ev": {"r2scan": 2.749, "hse06": 3.46, "dielectric_dependent_pbe0": 4.049, "dielectric_dependent_pbe0_with_vibrations": 3.949}, "cations": {"Sc": {"anions_around": 4.778, "median_bond_angstrom": 2.09}, "Y": {"anions_around": 5.857, "median_bond_angstrom": 2.298}}, "largest_force_left_ev_angstrom": 0.027, "structure_from_learned_potential": {"lattice_angstrom": [[11.719, 0.0, 0.0], [0.0, 11.719, 0.0], [0.0, 0.0, 11.719]], "sites_fractional": [["Sc", 0.9302, 0.7195, 0.086], ["Sc", 0.8827, 0.2296, 0.0241], ["O", 0.5869, 0.5524, 0.3077], ["Y", 0.2901, 0.9845, 0.9898], ["O", 0.784, 0.9992, 0.8222], ["O", 0.1416, 0.9292, 0.8659], ["N", 0.6116, 0.1223, 0.6621], ["Y", 0.7308, 0.9719, 0.0389], ["O", 0.3285, 0.8269, 0.098], ["Y", 0.935, 0.6611, 0.3439], ["Sc", 0.7943, 0.9121, 0.3917], ["O", 0.4516, 0.9131, 0.5978], ["Y", 0.2248, 0.4843, 0.796], ["Y", 0.3728, 0.4275, 0.0986], ["Sc", 0.2061, 0.4499, 0.3113], ["Y", 0.2283, 0.0346, 0.6978], ["O", 0.7194, 0.1631, 0.0749], ["O", 0.8602, 0.1575, 0.6482], ["O", 0.8927, 0.5606, 0.0194], ["N", 0.0633, 0.5422, 0.2454], ["O", 0.3113, 0.5671, 0.2091], ["Y", 0.2287, 0.2959, 0.5578], ["Y", 0.4187, 0.6228, 0.357], ["O", 0.3849, 0.0735, 0.1269], ["Y", 0.2689, 0.1372, 0.2495], ["O", 0.0044, 0.3274, 0.0922], ["N", 0.8717, 0.3981, 0.6771], ["Y", 0.8644, 0.4936, 0.8401], ["Y", 0.9596, 0.3626, 0.28], ["O", 0.63, 0.8603, 0.9149], ["O", 0.7845, 0.3562, 0.9536], ["O", 0.0238, 0.6694, 0.5218], ["O", 0.5873, 0.4022, 0.5403], ["O", 0.2734, 0.1453, 0.8684], ["Y", 0.9978, 0.2576, 0.7287], ["O", 0.0985, 0.6971, 0.029], ["Y", 0.7713, 0.7881, 0.817], ["Y", 0.5689, 0.5268, 0.8833], ["O", 0.5326, 0.1291, 0.9027], ["O", 0.0467, 0.5511, 0.8471], ["N", 0.5952, 0.6233, 0.0574], ["N", 0.347, 0.0232, 0.3834], ["Y", 0.6997, 0.4309, 0.3953], ["Y", 0.7092, 0.2908, 0.6424], ["O", 0.5969, 0.8742, 0.1356], ["O", 0.9561, 0.8225, 0.7433], ["O", 0.9104, 0.0531, 0.0431], ["Y", 0.645, 0.7196, 0.232], ["Y", 0.2131, 0.6527, 0.5344], ["O", 0.3974, 0.8992, 0.8528], ["O", 0.4321, 0.6433, 0.8551], ["O", 0.8721, 0.4953, 0.4059], ["Y", 0.0753, 0.503, 0.047], ["Y", 0.5599, 0.9811, 0.7907], ["O", 0.8783, 0.8358, 0.9767], ["Y", 0.7354, 0.1691, 0.274], ["Y", 0.5038, 0.0851, 0.5058], ["O", 0.2217, 0.6592, 0.7287], ["N", 0.2343, 0.4122, 0.9687], ["O", 0.6664, 0.9702, 0.4793], ["Y", 0.9589, 0.147, 0.4854], ["O", 0.3571, 0.159, 0.6211], ["N", 0.2542, 0.3197, 0.2028], ["Y", 0.9869, 0.003, 0.1991], ["O", 0.2595, 0.7391, 0.374], ["O", 0.1201, 0.397, 0.6678], ["O", 0.7241, 0.6066, 0.8128], ["O", 0.7943, 0.9807, 0.2342], ["O", 0.7503, 0.7494, 0.4055], ["Sc", 0.7551, 0.0202, 0.6383], ["Y", 0.1976, 0.728, 0.1917], ["Y", 0.733, 0.4959, 0.1022], ["Y", 0.0959, 0.7412, 0.8425], ["O", 0.5468, 0.3868, 0.0304], ["N", 0.2012, 0.8582, 0.5962], ["O", 0.5676, 0.122, 0.3242], ["Y", 0.4367, 0.2325, 0.7736], ["N", 0.4407, 0.6624, 0.5628], ["O", 0.6759, 0.8563, 0.6777], ["O", 0.5916, 0.3467, 0.8002], ["O", 0.7764, 0.2559, 0.4445], ["O", 0.9484, 0.1641, 0.29], ["Y", 0.9836, 0.4749, 0.5551], ["Sc", 0.4421, 0.4837, 0.5786], ["Sc", 0.6275, 0.2594, 0.9577], ["Y", 0.3777, 0.7639, 0.7187], ["N", 0.3035, 0.4815, 0.4617], ["O", 0.0045, 0.1918, 0.8998], ["O", 0.3578, 0.3913, 0.6975], ["O", 0.8138, 0.6553, 0.1989], ["N", 0.9256, 0.9582, 0.4921], ["O", 0.0126, 0.8084, 0.2254], ["Y", 0.9626, 0.9954, 0.8753], ["Sc", 0.3276, 0.8778, 0.4666], ["N", 0.1074, 0.152, 0.6158], ["O", 0.0759, 0.3432, 0.4317], ["Sc", 0.0223, 0.8437, 0.5818], ["Y", 0.1658, 0.2375, 0.0067], ["Y", 0.4879, 0.7708, 0.9991], ["Y", 0.5931, 0.7917, 0.5239], ["O", 0.771, 0.3584, 0.2279], ["Y", 0.4832, 0.9731, 0.246], ["O", 0.499, 0.7998, 0.3515], ["O", 0.1493, 0.0683, 0.118]]}, "structure_after_r2scan": {"lattice_angstrom": [[11.653, -0.004, 0.061], [-0.004, 11.605, 0.021], [0.061, 0.021, 11.885]], "sites_fractional": [["Sc", 0.9285, 0.7178, 0.0868], ["Sc", 0.8847, 0.23, 0.0229], ["O", 0.5851, 0.5508, 0.3091], ["Y", 0.2904, 0.9853, 0.9872], ["O", 0.784, 0.9989, 0.8182], ["O", 0.141, 0.9296, 0.8651], ["N", 0.608, 0.1239, 0.6618], ["Y", 0.7304, 0.9703, 0.042], ["O", 0.3255, 0.8273, 0.0961], ["Y", 0.9343, 0.6608, 0.3429], ["Sc", 0.7944, 0.9121, 0.3927], ["O", 0.4481, 0.9146, 0.59], ["Y", 0.2277, 0.4844, 0.7976], ["Y", 0.3766, 0.4308, 0.1015], ["Sc", 0.2066, 0.4492, 0.3118], ["Y", 0.2289, 0.0356, 0.6961], ["O", 0.7198, 0.1624, 0.076], ["O", 0.8593, 0.1587, 0.6467], ["O", 0.8921, 0.5604, 0.0196], ["N", 0.0627, 0.5416, 0.2439], ["O", 0.3116, 0.5685, 0.2125], ["Y", 0.2307, 0.2981, 0.5569], ["Y", 0.4164, 0.6228, 0.3583], ["O", 0.3814, 0.0755, 0.1255], ["Y", 0.2615, 0.138, 0.246], ["O", 0.0058, 0.3253, 0.0929], ["N", 0.8718, 0.401, 0.6782], ["Y", 0.8661, 0.4925, 0.8423], ["Y", 0.9607, 0.3607, 0.2806], ["O", 0.6315, 0.861, 0.9185], ["O", 0.7863, 0.3561, 0.9539], ["O", 0.0229, 0.6683, 0.5209], ["O", 0.5907, 0.4028, 0.5404], ["O", 0.2745, 0.147, 0.8642], ["Y", 0.9974, 0.2594, 0.7269], ["O", 0.098, 0.6974, 0.0313], ["Y", 0.7708, 0.7881, 0.8181], ["Y", 0.5678, 0.5261, 0.8855], ["O", 0.5321, 0.1294, 0.9029], ["O", 0.0499, 0.5467, 0.8522], ["N", 0.5895, 0.6216, 0.06], ["N", 0.341, 0.026, 0.3799], ["Y", 0.7, 0.429, 0.3936], ["Y", 0.7101, 0.2928, 0.6431], ["O", 0.5938, 0.8745, 0.1364], ["O", 0.9561, 0.8177, 0.7463], ["O", 0.9108, 0.0527, 0.0408], ["Y", 0.642, 0.7194, 0.2327], ["Y", 0.2142, 0.651, 0.5385], ["O", 0.3986, 0.9012, 0.8506], ["O", 0.4361, 0.6474, 0.8525], ["O", 0.8728, 0.4934, 0.4058], ["Y", 0.0767, 0.5026, 0.048], ["Y", 0.5639, 0.9824, 0.7946], ["O", 0.8772, 0.8351, 0.9776], ["Y", 0.7369, 0.1674, 0.2736], ["Y", 0.5034, 0.0856, 0.5053], ["O", 0.2216, 0.6602, 0.7315], ["N", 0.2409, 0.4155, 0.9705], ["O", 0.6667, 0.9715, 0.4813], ["Y", 0.9607, 0.1442, 0.4863], ["O", 0.3572, 0.1615, 0.6183], ["N", 0.2571, 0.3222, 0.2043], ["Y", 0.9883, 0.0017, 0.1942], ["O", 0.2548, 0.7382, 0.376], ["O", 0.1222, 0.4014, 0.6655], ["O", 0.7248, 0.6054, 0.819], ["O", 0.7961, 0.9793, 0.2345], ["O", 0.7491, 0.7492, 0.4044], ["Sc", 0.7547, 0.0193, 0.636], ["Y", 0.1964, 0.7266, 0.1939], ["Y", 0.73, 0.4939, 0.1021], ["Y", 0.0956, 0.7402, 0.8466], ["O", 0.55, 0.3851, 0.0325], ["N", 0.1995, 0.8572, 0.5969], ["O", 0.5687, 0.1211, 0.3234], ["Y", 0.4408, 0.2319, 0.7693], ["N", 0.4366, 0.663, 0.5624], ["O", 0.6716, 0.853, 0.6794], ["O", 0.5951, 0.3469, 0.8019], ["O", 0.7802, 0.2533, 0.4409], ["O", 0.957, 0.1595, 0.2922], ["Y", 0.983, 0.4745, 0.5535], ["Sc", 0.4439, 0.4841, 0.5769], ["Sc", 0.6287, 0.2581, 0.9578], ["Y", 0.3776, 0.7668, 0.7179], ["N", 0.3059, 0.4798, 0.4615], ["O", 0.0047, 0.1949, 0.8969], ["O", 0.3612, 0.3935, 0.6968], ["O", 0.8116, 0.653, 0.1999], ["N", 0.9194, 0.9558, 0.4998], ["O", 0.0104, 0.8077, 0.2256], ["Y", 0.962, 0.9956, 0.8743], ["Sc", 0.3235, 0.8792, 0.4638], ["N", 0.1068, 0.1524, 0.6153], ["O", 0.0796, 0.3454, 0.4298], ["Sc", 0.0199, 0.8402, 0.5853], ["Y", 0.1693, 0.2382, 0.002], ["Y", 0.4865, 0.7709, 0.9998], ["Y", 0.5911, 0.7929, 0.5237], ["O", 0.7723, 0.3575, 0.2279], ["Y", 0.479, 0.9761, 0.2451], ["O", 0.4974, 0.8014, 0.3528], ["O", 0.1484, 0.0703, 0.1103]]}, "run_times": ["r²SCAN and HSE06 on the channel's crystal in our DFT code (4 atoms): 11 s on 16 vCPUs (Intel Xeon).", "melt, quench and vibrations of the glass with PET-MAD, 6 runs (104 atoms): 1,548 to 1,673 s each on 4 vCPUs (AMD EPYC).", "r²SCAN relaxation of the glass in our DFT code, 6 runs (104 atoms): 219 to 1,127 s each on 16 vCPUs (Intel Xeon).", "levels of the glass in our DFT code, once with HSE06 and twice with dielectric-dependent PBE0, 6 runs (104 atoms): 398 to 725 s each on 16 vCPUs (Intel Xeon).", "melt and quench of the insulator on the channel with PET-MAD, 10 runs (283 atoms): 1,204 to 2,532 s each on 16 vCPUs (AMD EPYC).", "r²SCAN relaxation of the stack in our DFT code, 10 runs (373 atoms): 457 to 1,214 s each on 16 vCPUs (Intel Xeon)."]}